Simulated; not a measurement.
{"formula": "Np(PO4)F", "space_group": "P2_1/c", "property": "effective masses", "method": {"name": "r²SCAN without spin–orbit coupling or phonons, as the bare bands' conductivity masses, averaged over each edge's carriers at 300 K", "program": "The DFT code and BoltzTraP2 26.3.1"}, "notes": ["A carrier's mass is the harmonic mean over directions.", "The distance to the next band is the least at one k-point, among the states within 0.1 eV of the edge.", "The moments are held in their order, which a real crystal may have lost at 300 K. Another order, even of nearly the same energy, can halve or double a heavy mass.", "Values are capped at 50 mₑ. A heavier mass is only rough, and the interpolation's noise can make it far too light.", "In reality an actinide's 5f bands are much changed by spin–orbit coupling and by correlation, which are left out, so the figures for any edge that is made of them are only a rough guide.", "Coordinates of k are in the reciprocal axes of the conventional cell.", "The remaining notes are on the crystal's structure and ground state.", "A partly filled 5f shell has several states in r²SCAN, and a calculation can end in one that is up to 0.1 eV per atom above the lowest, with another gap and another ranking of the magnetic orders. An order of the 5f electrons can distort a crystal far more here than it really does: in our tests it strained a cubic one by 3.5%.", "The ground state's moments on neptunium are the spins alone, without the orbital moments that spin–orbit coupling brings. The real moments on neptunium, and their order, may be quite different, or they may vanish.", "r²SCAN puts the filled 5f levels of neptunium too high and the empty ones too low, so the real gap may be much wider than r²SCAN's, as it was by 1.5 to 2 eV in our tests of three dioxides.", "r²SCAN can choose the wrong magnetic order, or give one to a crystal that really has none."], "caution": "Some of these results are doubtful; see the notes after them.", "values": {"electron_mass_mₑ": 14, "electron_masses_by_direction_mₑ": {"along c": 5.3, "normal to the bc plane": 42, "along b": "over 50"}, "electron_density_of_states_mass_mₑ": 12, "effective_density_of_conduction_states_at_300_K_per_cm3": 1.1e+21, "conduction_bottom_at": "Γ", "distance_to_the_next_conduction_band_of_its_spin_eV": 0.0, "hole_mass_mₑ": 28, "hole_masses_by_direction_mₑ": {"at 2° from a": 21, "at 2° from the normal to the ab plane": 27, "along b": 48}, "hole_density_of_states_mass_mₑ": 14, "effective_density_of_valence_states_at_300_K_per_cm3": 1.3e+21, "valence_top_at": "zone-boundary point k = (0.5, 0.5, 0)", "distance_to_the_next_valence_band_of_its_spin_eV": 0.0}, "structure": {"cell": {"a": 6.959, "b": 6.319, "c": 8.659, "beta": 91.7}, "sites": [["Np", "4e", 0.2477, 0.1515, 0.4464], ["P", "4e", 0.2556, 0.6834, 0.6047], ["O", "4e", 0.0794, 0.6745, 0.0628], ["O", "4e", 0.2555, 0.6152, 0.7721], ["O", "4e", 0.2627, 0.0058, 0.9957], ["O", "4e", 0.4256, 0.6638, 0.0741], ["F", "4e", 0.2273, 0.1917, 0.7138]], "relaxed_in": "r²SCAN", "starting_structure": "a calculated one from the Materials Project"}, "ground_state": {"method": "r²SCAN", "program": "dft", "energy_above_hull_meV_per_atom": 0, "magnetic_order": "antiferromagnetic"}, "notes_on_the_results": {"notes": ["Electrons, whose edge lies at Γ: 5.33 mₑ along c, 41.8 normal to the bc plane and 230 along b, with a harmonic mean of 13.9. Their density-of-states mass, with all bands and valleys, is 12.1 mₑ. At the edge's own wavevector, the next band of its spin lies 0.11 eV higher. Among the states within 0.1 eV of the edge, that vertical distance falls to zero.", "The gap of these bands, 1.45 eV, is well under HSE06's, 3.65, so their edges may be other states than the real ones, or have other shapes.", "The remaining notes are on the crystal's structure and ground state.", "The crystal's relaxation began in space group Pnma with 28 atoms in the primitive cell, and didn't keep that symmetry."], "on_the_method": {"known_error": "We have no test on magnets or on bands as narrow as its electrons' and holes', whose masses depend strongly on the functional, and whose real carriers often hop as small polarons."}}, "run_times": {"this_property": ["r²SCAN single point with band energies, 4 runs (28 atoms, 96 k-points, spin-polarised): from 4.3 min (bands at 48 k-points) to 7.8 min (bands at 320 k-points) on 16 vCPUs (AMD EPYC), summing to 27 min.", "BoltzTraP2, band interpolation and Boltzmann transport (28 atoms, 24 bands, 277 irreducible k-points): 9 s on 4 vCPUs (AMD EPYC).", "Together these used 7.2 vCPU-hours."]}}